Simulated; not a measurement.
{"formula": "Ag3RhF8", "space_group": "C222", "property": "electric field gradients and quadrupole couplings", "method": {"name": "r²SCAN", "program": "dft", "known_error": "In our tests on 74 crystals, none a known magnet or with a U, 83 quadrupole couplings lay typically 10% from the measured ones, but small ones can be far off, and in four salts with nearly degenerate d orbitals Fe's Mössbauer splittings were mostly 1.6 to 3 times too large."}, "notes": ["The gradients are for atoms at rest. Vzz is the tensor's principal value of largest size. A site's number counts its element's sites in the structure's order.", "The remaining notes are on the crystal's structure and ground state.", "Without a U, r²SCAN can turn an insulating oxide or halide with moments into a metal.", "r²SCAN can give a metal moments that are too large, or that the real one lacks, and can choose the wrong order."], "caution": "Some of these results are doubtful; see the notes after them.", "values": {"sites": {"Ag1": {"Vzz_1e21_V_per_m2": 11.3, "asymmetry": 0.24, "Vzz_axis": "along b (towards a neighbouring F)"}, "Ag2": {"Vzz_1e21_V_per_m2": -3.7, "asymmetry": 0.81}, "Rh": {"Vzz_1e21_V_per_m2": -2.75, "asymmetry": 0.86}, "F1": {"Vzz_1e21_V_per_m2": -12.0, "asymmetry": 0.19}, "F2": {"Vzz_1e21_V_per_m2": -13.6, "asymmetry": 0.64}, "F3": {"Vzz_1e21_V_per_m2": 13.5, "asymmetry": 0.27}}}, "structure": {"cell": {"a": 5.537, "b": 10.596, "c": 6.777}, "sites": [["Ag", "2a", 0, 0, 0], ["Ag", "4k", 0.25, 0.25, 0.7527], ["Rh", "2d", 0, 0, 0.5], ["F", "4g", 0, 0.1983, 0], ["F", "4h", 0, 0.1849, 0.5], ["F", "8l", 0.2356, 0.0053, 0.7112]], "relaxed_in": "r²SCAN", "starting_structure": "a calculated one from the Alexandria database"}, "ground_state": {"method": "r²SCAN", "program": "dft", "energy_above_hull_meV_per_atom": 42, "magnetic_order": "antiferromagnetic", "kind_of_order_is_decided_in_this_method": false}, "notes_on_the_results": {"notes": ["By Löwdin's projections, Ag1's d orbitals hold 9.52 electrons, and dxy + dx²−y² − (dxz + dyz)/2 − dz² is +0.42, with z along the axis of Vzz; Ag2's d orbitals hold 9.66 electrons, and dxy + dx²−y² − (dxz + dyz)/2 − dz² is −0.28, with z along the axis of Vzz. These counts move charge from anions to cations, so they compare only between sites with like neighbours, and to about 0.03 electron. A positive imbalance makes Vzz more positive, but uneven p orbitals, which aren't counted, often outweigh it.", "At Rh, F1, F2 and F3, a coarser mesh of k-points may change the gradient by up to a quarter, or by 0.04 × 10²¹ V/m² where it is small.", "The gradients are those of the magnetic state, whose order, uneven filling of the orbitals or slight distortion can give a site a gradient or an asymmetry that the structure's symmetry forbids. Where it makes a site's atoms differ, the largest is given. Vzz runs from −3.70 to +2.86 at Ag2.", "Where the asymmetry is near 1, Vzz's sign and axis say little.", "The remaining notes are on the crystal's structure and ground state.", "The magnetic order is undecided, since the lowest states are too close to rank with confidence.", "In its magnetic order, a distortion strains the crystal by up to 0.9% and shifts atoms by up to 0.05 Å, which is averaged out in the structure that is given."]}, "run_times": {"this_property": ["r²SCAN single point with electric field gradients, 2 runs (24 atoms, spin-polarised): 1.9 min (256 k-points) and 3.5 min (528 k-points) on 16 vCPUs (AMD EPYC).", "r²SCAN single point (24 atoms, 288 k-points, spin-polarised): 2.5 min on 16 vCPUs (AMD EPYC).", "Together these used 2.1 vCPU-hours."]}}